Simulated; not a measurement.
{"formula": "Na2B2S5", "space_group": "Pnma", "property": "orbital make-up of the electronic states", "method": {"name": "r²SCAN, with Löwdin's projections of the states", "program": "our DFT code", "known_error": "In our tests on 61 crystals, our DFT code and VASP agreed within 0.05 eV on a centre and 1 point on a share nine times in ten, but another choice of orbitals often changes a share by 10 to 60% of itself, and typically moves a centre by 0.1 eV, or by 0.3 for an early metal's d and 0.7 for a metal's p."}, "notes": ["Our DFT code projects the states on free atoms' orbitals, made orthogonal by Löwdin's method, and our own script averages over energy, so counts and shares are approximate.", "A shell's centre is the mean energy of the middle 80% of its filled states, over all its element's atoms, and its marks are the means around their 10% and 90% points. Its count includes its share of the bonds, so a formally empty shell has one too.", "Energies are from the valence-band top, and states are counted down to −17 eV. A shell may have gaps between its marks, so its centre is a mean and needn't be a level. Weight in a distant band can pull a mark far out, and the centre too.", "The shares of the highest filled and the lowest empty state are means over any states that are degenerate with them. Those within 0.3 eV can differ, since a flatter band nearby can outweigh that state.", "The rest of the states lies in shells that aren't named, such as most elements' outer s, or in no orbital, as between the atoms. Most metals' empty p shells aren't projected on, so their neighbours' counts and shares take in part of that weight.", "The remaining notes are on the crystal's structure and ground state.", "The gap in r²SCAN is typically 20 to 30% too narrow, by our tests."], "structure": {"cell": {"a": 12.518, "b": 7.447, "c": 8.314}, "sites": [["Na", "8d", 0.1661, 0.004, 0.0016], ["B", "4c", 0.0147, 0.25, 0.2913], ["B", "4c", 0.1227, 0.25, 0.5941], ["S", "4c", 0.1492, 0.25, 0.3775], ["S", "4c", 0.2283, 0.25, 0.7361], ["S", "4c", 0.4049, 0.25, 0.0657], ["S", "4c", 0.4845, 0.25, 0.8449], ["S", "4c", 0.4935, 0.25, 0.4193]], "relaxed_in": "r²SCAN", "starting_structure": "a measured one from the Crystallography Open Database"}, "values": {"filled_shells": {"B 2p": {"electrons_per_atom": 2.3, "centre_eV": null, "lower_mark_eV": null, "upper_mark_eV": -2.1}, "S 3p": {"electrons_per_atom": 4.5, "centre_eV": -2.71, "lower_mark_eV": -6.4, "upper_mark_eV": -0.5}}, "shares_within_0.3_eV_of_the_valence_band_top_percent": {"S 3p": 96, "B 2p": 2, "the rest": 2}, "shares_within_0.3_eV_of_the_conduction_band_bottom_percent": {"S 3p": 69, "B 2p": 9, "the rest": 22}, "shares_of_the_highest_filled_state_percent": {"S 3p": 97, "B 2p": 2, "the rest": 2}, "shares_of_the_lowest_empty_state_percent": {"S 3p": 69, "B 2p": 6, "the rest": 25}}, "ground_state": {"method": "r²SCAN", "program": "our DFT code", "energy_above_hull_meV_per_atom": 0, "magnetic_order": "none"}, "notes_on_the_results": {"notes": ["Part of B 2p lies far down, among the s bands, which pull its lower mark down to −13.4 eV, and can pull its centre too, which comes out at −6.20 eV, so neither is given as a value."]}, "run_times": {"this_property": ["Our DFT code, r²SCAN single point with density of states (36 atoms, 36 k-points, 280-point k-mesh for the density of states): 58 s on 16 vCPUs (AMD EPYC)."]}}